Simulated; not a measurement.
{"title": "The residual resistivity of Co (hcp) with P on sites of Co, 3.1 for each 100 of all its sites", "composition, at.%": {"Co": 96.9, "P": 3.1}, "the perfect crystal": "Co (hcp), P6_3/mmc (194)", "series": ["The residual resistivity of Co (hcp) with P on sites of Co", "The residual resistivity of Co (hcp) with defects, about 3 for each 100 of all the crystal's sites", "The residual resistivity of metals with P on sites of the host, about 3 for each 100 of all the crystal's sites"], "method": "The Kubo–Greenwood formula, summed by our own script on the levels and velocities of plane-wave PAW DFT in VASP 6.6.1, in PBEsol, r²SCAN and LDA, all on structures that PBEsol relaxed at 400 eV on 2×2×2 k-points. Each method has one self-consistent run on each cell, on 8 other inequivalent k-points, at 400 eV, with a Gaussian smearing of 0.1 eV and the PBE PAW datasets P and Co. The moments are collinear and began parallel, but were free to turn over, and no other magnetic order was tried. Each spin's resistivity is fitted alone, and the two are combined in parallel, as if no spin flipped. PBEsol comes first, since r²SCAN tends to overestimate metals' moments. A periodic cell conducts perfectly by itself, so each one's conductivity, as a mean over directions, was summed with an added scattering rate η of 0.1 to 0.5 eV (a Lorentzian's half width), and fitted to 1/(ρ + aη) + cη. The result is the cells' mean ρ, and the extrapolation is our own. The atoms are at rest, so it leaves out phonons, as well as grain boundaries, surfaces, spin–orbit coupling and localisation beyond the cell.", "structures found by": "Three supercells of different shapes each had 192 Co sites. In each, 6 random Co atoms were replaced by P. Each cell was shaken and relaxed on the learned potential PET-MAD, and PBEsol then relaxed its atoms and its cell. The disorder is frozen in, and wasn't annealed. We didn't calculate whether the crystal would hold so much, or would hold it in this form, so a real film may instead have other defects, clusters or a second phase.", "our tests": "We compared about 680 of our results with about 3 defects for each 100 sites, in PBEsol, with the dilute limit by another method and program, which they needn't match exactly. In hosts with ample carriers, about 530 defects with no spin gave a median of 0.99 times that limit, with four fifths between 0.78 and 1.22 times, and all between 0.3 and 2.5. Another 70 weak scatterers, whose limit is under 5 µΩ·cm, gave 0.8 to 2.3 times, and 34 that were run with spin 0.2 to 1.9. In semimetals and other hosts with few carriers, 46 gave 0.1 to 3.3 times. That leaves out the cases that we call unresolved and ten whose guests lay in another place, and no larger amount was compared. The functionals share these errors, so their spread is no bound on them.", "lab check": "This method narrowly passed its lab check on crystals. r²SCAN (or PBEsol, for three with moments) was off by a factor of 1.32 on average, where our limit for passing is 1.35, against the measured residual resistivities of 21 crystals with 2 to 26% of vacancies or solutes. It gave 0.6 to 1.3 times the measured value, but 3.5 times for one nitride whose perfect crystal is unstable. It put in the right order all ten pairs that differ only in amount, and whose measured values differ by over 20%. None had interstitials or exchanged atoms, and none was of NiAl, TiN, Ru, Mo, Rh or Ir.", "doubts": ["Its moments began parallel, and its electrons' spins never flip. Unaligned moments or spin–orbit coupling could raise the value. r²SCAN tends to overestimate metals' moments."], "results": {"PBEsol": {"the residual resistivity, in µΩ·cm": 25.8, "the same from each cell alone, µΩ·cm": [24.9, 25.4, 27.1], "the same from η of 0.2 to 0.6 eV, µΩ·cm": 28.4, "the same for each spin alone, along the starting moments and against them, as a mean over the cells with spin, µΩ·cm": [40, 73], "the same for the perfect crystal, which should give zero, µΩ·cm": 0.3, "the perfect crystal's for each spin alone, µΩ·cm": [0.3, 2.9], "states at the Fermi level, per eV and atom": 0.86, "the perfect crystal's states there": 0.84, "mean and largest size of an atom's moment, μB": [1.47, 1.59], "each cell's net moment and the sum of its atoms' moments' sizes, μB": [[280.9, 281.4], [280.9, 281.4], [280.7, 281.2]]}, "r²SCAN": {"the residual resistivity, in µΩ·cm": 33.2, "the same from each cell alone, µΩ·cm": [32.3, 36.1, 31.2], "the same from η of 0.2 to 0.6 eV, µΩ·cm": 35.2, "the same for each spin alone, along the starting moments and against them, as a mean over the cells with spin, µΩ·cm": [52, 92], "the same for the perfect crystal, which should give zero, µΩ·cm": 0.0, "the perfect crystal's for each spin alone, µΩ·cm": [0.0, 4.2], "states at the Fermi level, per eV and atom": 0.75, "the perfect crystal's states there": 0.76, "mean and largest size of an atom's moment, μB": [1.69, 1.8], "each cell's net moment and the sum of its atoms' moments' sizes, μB": [[324.7, 324.7], [325.5, 325.5], [324.9, 324.9]]}, "LDA": {"the residual resistivity, in µΩ·cm": 24.9, "the same from each cell alone, µΩ·cm": [24.3, 25.0, 25.3], "the same from η of 0.2 to 0.6 eV, µΩ·cm": 28.5, "the same for each spin alone, along the starting moments and against them, as a mean over the cells with spin, µΩ·cm": [39, 69], "the same for the perfect crystal, which should give zero, µΩ·cm": 0.6, "the perfect crystal's for each spin alone, µΩ·cm": [0.9, 2.5], "states at the Fermi level, per eV and atom": 0.89, "the perfect crystal's states there": 0.87, "mean and largest size of an atom's moment, μB": [1.4, 1.53], "each cell's net moment and the sum of its atoms' moments' sizes, μB": [[268.0, 268.5], [268.2, 268.6], [268.2, 268.7]]}}, "the methods' range, as % of their mean": 30, "the resistivity over the number of defects for each 100 of all the sites, µΩ·cm": {"PBEsol": 8.3, "r²SCAN": 11, "LDA": 8.0}, "each element's rough share of the states at the Fermi level within the atoms' spheres, in PBEsol, %": {"Co": 100, "P": 0}, "the relaxed cells, in PBEsol": {"density, g/cm³": 9.39, "the perfect crystal's density, g/cm³": 9.5, "swelling over the perfect crystal with as many sites, % by volume (unsure by 0.5 points or more)": -0.2, "the largest principal strain of any cell against the perfect crystal, at equal volumes, % (unsure by up to 2 points)": 0.2, "rms move of the atoms from their sites, Å": 0.02, "shortest and typical distance from an atom of the first element to the nearest of the second, Å": {"P–P": [2.85, 3.71], "P–Co": [2.29, 2.4], "Co–Co": [2.37, 2.42]}}, "the first cell": {"vectors, Å": [[11.016, 2.12, 3.953], [4.897, 0.0, -11.863], [-2.448, 12.72, 0.0]], "atoms, Å": [["P", 6.1, 7.77, -10.88], ["P", 6.1, 9.2, -0.97], ["P", 8.57, 7.74, -2.96], ["P", 11.04, 9.21, -4.96], ["P", 14.7, 5.66, -6.92], ["P", 0.0, 11.3, -0.98], ["Co", 4.89, 1.41, -10.87], ["Co", 6.12, 0.7, -8.9], ["Co", 1.22, 3.53, -2.97], ["Co", 2.45, 2.83, -0.99], ["Co", 6.11, 3.54, -10.88], ["Co", 7.35, 2.82, -8.9], ["Co", 4.92, 5.65, -10.87], ["Co", 6.13, 4.94, -8.88], ["Co", 3.67, 7.78, -10.88], ["Co", 4.89, 7.07, -8.9], ["Co", 3.68, 3.53, -6.92], ["Co", 4.9, 2.83, -4.94], ["Co", 3.67, 3.54, -2.96], ["Co", 4.89, 2.82, -0.99], ["Co", 3.65, 3.55, 0.99], ["Co", 9.79, 2.83, -8.9], ["Co", 2.45, 5.65, -6.91], ["Co", 3.67, 4.95, -4.94], ["Co", 2.45, 5.66, -2.97], ["Co", 3.68, 4.96, -0.99], ["Co", 2.44, 5.65, 0.99], ["Co", 8.58, 4.95, -8.89], ["Co", 1.22, 7.77, -2.96], ["Co", 2.44, 7.08, -0.99], ["Co", 7.34, 7.07, -8.89], ["Co", 0.0, 9.89, -2.97], ["Co", 1.24, 9.19, -0.99], ["Co", 4.89, 9.89, -10.88], ["Co", 6.12, 9.18, -8.9], ["Co", 3.67, 12.01, -10.87], ["Co", 4.89, 11.3, -8.91], ["Co", 6.12, 3.53, -6.92], ["Co", 7.35, 2.82, -4.94], ["Co", 6.13, 3.54, -2.96], ["Co", 7.34, 2.83, -0.99], ["Co", 6.11, 3.54, 0.99], ["Co", 12.24, 2.83, -8.9], ["Co", 4.89, 5.66, -6.93], ["Co", 6.12, 4.95, -4.94], ["Co", 4.9, 5.65, -2.96], ["Co", 6.12, 4.95, -0.99], ["Co", 4.9, 5.66, 0.99], ["Co", 11.02, 4.95, -8.9], ["Co", 3.68, 7.77, -6.92], ["Co", 4.9, 7.07, -4.94], ["Co", 3.68, 7.76, -2.98], ["Co", 4.89, 7.07, -0.99], ["Co", 3.66, 7.78, 1.0], ["Co", 9.8, 7.07, -8.9], ["Co", 2.45, 9.89, -6.92], ["Co", 3.67, 9.19, -4.95], ["Co", 2.45, 9.89, -2.97], ["Co", 3.68, 9.18, -1.0], ["Co", 2.46, 9.88, 1.0], ["Co", 8.58, 9.2, -8.89], ["Co", 1.22, 12.01, -6.92], ["Co", 2.44, 11.31, -4.94], ["Co", 1.22, 12.01, -2.96], ["Co", 2.45, 11.3, -0.99], ["Co", 1.21, 12.01, 0.99], ["Co", 7.34, 11.31, -8.9], ["Co", 2.45, 1.42, -2.97], ["Co", 3.66, 0.71, -0.99], ["Co", 7.34, 1.42, -10.87], ["Co", 6.12, 13.42, -8.9], ["Co", 8.57, 3.54, -6.92], ["Co", 9.79, 2.83, -4.95], ["Co", 8.57, 3.54, -2.96], ["Co", 9.79, 2.82, -0.99], ["Co", 8.56, 3.54, 0.99], ["Co", 9.79, 2.82, 2.96], ["Co", 7.34, 5.66, -6.92], ["Co", 8.58, 4.95, -4.95], ["Co", 7.35, 5.65, -2.96], ["Co", 8.56, 4.95, -0.98], ["Co", 7.34, 5.65, 0.99], ["Co", 8.58, 4.95, 2.96], ["Co", 6.12, 7.77, -6.92], ["Co", 7.34, 7.07, -4.94], ["Co", 6.12, 7.79, -2.96], ["Co", 7.36, 7.07, -0.98], ["Co", 6.11, 7.78, 0.99], ["Co", 7.33, 7.07, 2.96], ["Co", 4.9, 9.89, -6.93], ["Co", 6.13, 9.19, -4.96], ["Co", 4.9, 9.9, -2.98], ["Co", 4.9, 9.89, 1.0], ["Co", 11.02, 9.19, -8.9], ["Co", 3.67, 12.01, -6.92], ["Co", 4.89, 11.3, -4.94], ["Co", 3.67, 12.01, -2.97], ["Co", 4.89, 11.31, -0.99], ["Co", 3.66, 12.0, 0.99], ["Co", 9.79, 11.3, -8.89], ["Co", 4.9, 1.42, -6.92], ["Co", 6.12, 0.71, -4.94], ["Co", 4.9, 1.41, -2.96], ["Co", 3.68, 13.41, -0.99], ["Co", 4.89, 1.41, 0.99], ["Co", 8.57, 13.42, -8.9], ["Co", 11.02, 3.54, -6.92], ["Co", 12.24, 2.83, -4.94], ["Co", 11.01, 3.55, -2.97], ["Co", 12.24, 2.82, -0.99], ["Co", 11.02, 3.54, 0.99], ["Co", 1.23, 0.71, -0.99], ["Co", 9.81, 5.66, -6.92], ["Co", 11.02, 4.95, -4.94], ["Co", 9.79, 5.65, -2.97], ["Co", 11.02, 4.95, -0.99], ["Co", 9.8, 5.65, 0.99], ["Co", 0.0, 2.81, -0.99], ["Co", 8.56, 7.76, -6.93], ["Co", 9.78, 7.07, -4.95], ["Co", 9.8, 7.07, -0.99], ["Co", 8.58, 7.77, 1.0], ["Co", 9.8, 7.07, 2.96], ["Co", 7.34, 9.89, -6.92], ["Co", 8.56, 9.17, -4.94], ["Co", 7.33, 9.88, -2.97], ["Co", 8.58, 9.17, -0.99], ["Co", 7.34, 9.88, 0.98], ["Co", 8.58, 9.2, 2.96], ["Co", 6.12, 12.01, -6.92], ["Co", 7.35, 11.3, -4.94], ["Co", 6.13, 12.01, -2.98], ["Co", 7.33, 11.3, -0.99], ["Co", 6.11, 12.02, 0.99], ["Co", 7.34, 11.3, 2.96], ["Co", 7.34, 1.41, -6.92], ["Co", 6.12, 13.42, -4.95], ["Co", 7.34, 1.42, -2.97], ["Co", 6.12, 13.42, -0.99], ["Co", 7.34, 1.42, 0.99], ["Co", 6.13, 13.42, 2.96], ["Co", 13.47, 3.54, -6.92], ["Co", 3.67, 0.7, -8.89], ["Co", 13.46, 3.54, -2.97], ["Co", 3.67, 0.7, -4.94], ["Co", 12.24, 5.67, -6.92], ["Co", 13.46, 4.97, -4.94], ["Co", 12.24, 5.65, -2.97], ["Co", 2.45, 2.83, -4.95], ["Co", 11.01, 7.78, -6.92], ["Co", 12.24, 7.08, -4.94], ["Co", 11.02, 7.79, -2.96], ["Co", 1.22, 4.95, -4.95], ["Co", 11.01, 7.77, 0.99], ["Co", 1.24, 4.95, -1.0], ["Co", 9.8, 9.89, -6.91], ["Co", 9.81, 9.88, -2.96], ["Co", 11.01, 9.19, -0.98], ["Co", 9.79, 9.89, 0.99], ["Co", 0.0, 7.07, -0.99], ["Co", 8.57, 12.01, -6.92], ["Co", 9.8, 11.31, -4.94], ["Co", 8.57, 12.01, -2.96], ["Co", 9.79, 11.3, -0.99], ["Co", 8.56, 12.01, 0.97], ["Co", -1.24, 9.2, -1.0], ["Co", 9.8, 1.41, -6.92], ["Co", 8.58, 13.41, -4.94], ["Co", 7.35, 14.13, -2.97], ["Co", 8.56, 13.41, -0.99], ["Co", 7.34, 14.14, 0.99], ["Co", 8.57, 13.41, 2.96], ["Co", 4.89, 2.82, -8.89], ["Co", 13.47, 7.76, -6.93], ["Co", 3.68, 4.94, -8.9], ["Co", 12.26, 9.87, -6.93], ["Co", 2.45, 7.06, -8.9], ["Co", 12.24, 9.89, -2.97], ["Co", 2.45, 7.07, -4.95], ["Co", 11.01, 12.02, -6.93], ["Co", 12.23, 11.31, -4.94], ["Co", 11.01, 12.01, -2.95], ["Co", 1.22, 9.18, -4.94], ["Co", 9.8, 14.15, -6.92], ["Co", 11.02, 13.42, -4.95], ["Co", 9.79, 14.13, -2.96], ["Co", 0.0, 11.3, -4.94], ["Co", 9.79, 14.13, 0.98], ["Co", 13.45, 12.01, -6.92], ["Co", 3.67, 9.19, -8.89], ["Co", 12.24, 14.13, -6.92], ["Co", 2.44, 11.3, -8.9]]}, "run_times": ["relaxations with the learned potential PET-MAD, and not DFT, 4 runs (192 atoms): 17 to 40 s each on 4 vCPUs (AMD EPYC, Intel Xeon).", "PBEsol test for moments, in VASP, 4 runs (192 atoms): 2,330 to 3,905 s each on 32 vCPUs (AMD EPYC, Intel Xeon).", "PBEsol relaxation, in VASP, 8 runs (192 atoms): 1,030 to 6,528 s each on 32 vCPUs (AMD EPYC, Intel Xeon).", "r²SCAN single point with optical matrix elements, in VASP, 6 runs (192 atoms): 6,342 to 11,268 s each on 32 vCPUs (AMD EPYC, Intel Xeon).", "PBEsol single point with optical matrix elements, in VASP, 6 runs (192 atoms): 3,436 to 12,681 s each on 32 vCPUs (AMD EPYC, Intel Xeon).", "LDA single point with optical matrix elements, in VASP, 6 runs (192 atoms): 5,061 to 10,282 s each on 32 vCPUs (AMD EPYC, Intel Xeon)."]}